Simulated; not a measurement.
{"series": "Ions by the loss of X from Sn(OH)2X2, in the gas", "what_changes": "the ligand X", "about": "These values are gathered from the members' own records, and the series may have further members that aren't given here. A pair of members is compared in the methods that have both. The methods disagree on it if two put it in opposite orders, each by more than any stated margin, and it's otherwise too close to tell if one is within that margin. Signs are counted likewise. A percentage is null where the mean size is within the margin. Agreement between methods doesn't show that they're right.", "quantities": [{"quantity": "the threshold at 0 K of dissociative attachment, with the electron on what is lost, in eV", "methods_and_checks": ["A threshold is the least energy that an electron has to bring for the parts at rest, with no barrier or resonance calculated, and a negative one means that the step gives out energy. Single points in PySCF, in a triple-zeta basis with diffuse functions (quadruple zeta for CCSD(T)), on ωB97X-D3(BJ) structures, with a shared spin–orbit shift and, unless the value is vertical, zero-point energy. A member may never have been made. Each ion has the lowest form that any start reached. Other isomers weren't searched for, and may lie lower. Thresholds of attachment aren't checked against measurements."], "members": [{"member": "e⁻ + SnH2(OH)2 → SnH(OH)2 + H⁻ (X = H)", "ωB97M-V": 2.32, "PBE0-D3(BJ)": 2.36, "r²SCAN-D4": 2.23, "B2GP-PLYP-D3(BJ)": 2.49, "CCSD(T)": 2.41}, {"member": "e⁻ + SnMe2(OH)2 → SnMe(OH)2 + CH3⁻ (X = Me)", "ωB97M-V": 2.85, "PBE0-D3(BJ)": 2.87, "r²SCAN-D4": 2.7, "B2GP-PLYP-D3(BJ)": 2.88, "CCSD(T)": 2.9}, {"member": "e⁻ + SnF2(OH)2 → SnF(OH)2 + F⁻ (X = F)", "ωB97M-V": 1.36, "PBE0-D3(BJ)": 1.32, "r²SCAN-D4": 1.32, "B2GP-PLYP-D3(BJ)": 1.32, "CCSD(T)": 1.5}, {"member": "e⁻ + SnCl2(OH)2 → SnCl(OH)2 + Cl⁻ (X = Cl)", "ωB97M-V": 0.08, "PBE0-D3(BJ)": 0.07, "r²SCAN-D4": -0.01, "B2GP-PLYP-D3(BJ)": 0.09, "CCSD(T)": 0.19}], "agreement": {"margin": 0.05, "all methods": {"on_each_member's_sign": {"agree": 3, "disagree": 0, "too_close_to_tell": 1}, "on_each_pair's_order": {"agree": 6, "disagree": 0}}, "PBE0-D3(BJ) against ωB97M-V": {"on_each_member's_sign": {"agree": 4, "disagree": 0}, "on_each_pair's_order": {"agree": 6, "disagree": 0}, "mean_difference": 0.0025, "mean_absolute_difference_as_percent_of_the_mean_size": 1.7, "mean_absolute_difference_in_changes_between_members_as_percent_of_their_mean_size": 2.9}, "r²SCAN-D4 against ωB97M-V": {"on_each_member's_sign": {"agree": 3, "disagree": 0, "too_close_to_tell": 1}, "on_each_pair's_order": {"agree": 6, "disagree": 0}, "mean_difference": -0.0925, "mean_absolute_difference_as_percent_of_the_mean_size": 5.6, "mean_absolute_difference_in_changes_between_members_as_percent_of_their_mean_size": 3.6}, "B2GP-PLYP-D3(BJ) against ωB97M-V": {"on_each_member's_sign": {"agree": 4, "disagree": 0}, "on_each_pair's_order": {"agree": 6, "disagree": 0}, "mean_difference": 0.0425, "mean_absolute_difference_as_percent_of_the_mean_size": 3.8, "mean_absolute_difference_in_changes_between_members_as_percent_of_their_mean_size": 7.0}, "CCSD(T) against ωB97M-V": {"on_each_member's_sign": {"agree": 4, "disagree": 0}, "on_each_pair's_order": {"agree": 6, "disagree": 0}, "mean_difference": 0.0975, "mean_absolute_difference_as_percent_of_the_mean_size": 5.9, "mean_absolute_difference_in_changes_between_members_as_percent_of_their_mean_size": 3.1}}}, {"quantity": "the threshold at 0 K of dissociative ionisation, in eV", "methods_and_checks": ["A threshold is the least energy that an electron has to bring for the parts at rest, with no barrier or resonance calculated, and a negative one means that the step gives out energy. Single points in PySCF, in a triple-zeta basis with diffuse functions (quadruple zeta for CCSD(T)), on ωB97X-D3(BJ) structures, with a shared spin–orbit shift and, unless the value is vertical, zero-point energy. A member may never have been made. Each ion has the lowest form that any start reached. Other isomers weren't searched for, and may lie lower. The check that follows covers only the members that are marked as within it. On 16 measured thresholds of dissociative ionisation (of halomethanes, three hydrides and three carbonyls), ωB97M-V is off by a mean of 0.25 eV (2.1%), which passes the limit of 3% that was set beforehand, as do its trends."], "members": [{"member": "e⁻ + SnH2(OH)2 → SnH(OH)2⁺ + H + 2 e⁻ (X = H)", "ωB97M-V": 10.73, "PBE0-D3(BJ)": 10.61, "r²SCAN-D4": 10.66, "B2GP-PLYP-D3(BJ)": 10.64, "CCSD(T)": 10.76}, {"member": "e⁻ + SnMe2(OH)2 → SnMe(OH)2⁺ + CH3 + 2 e⁻ (X = Me)", "ωB97M-V": 10.12, "PBE0-D3(BJ)": 10.01, "r²SCAN-D4": 9.87, "B2GP-PLYP-D3(BJ)": 10.03, "CCSD(T)": 10.16}, {"member": "e⁻ + SnF2(OH)2 → SnF(OH)2⁺ + F + 2 e⁻ (X = F)", "ωB97M-V": 13.4, "PBE0-D3(BJ)": 13.25, "r²SCAN-D4": 13.39, "B2GP-PLYP-D3(BJ)": 13.36, "CCSD(T)": 13.49}, {"member": "e⁻ + SnCl2(OH)2 → SnCl(OH)2⁺ + Cl + 2 e⁻ (X = Cl)", "ωB97M-V": 11.95, "PBE0-D3(BJ)": 11.89, "r²SCAN-D4": 11.95, "B2GP-PLYP-D3(BJ)": 11.88, "CCSD(T)": 11.96}], "agreement": {"margin": 0.05, "all methods": {"on_each_member's_sign": {"agree": 4, "disagree": 0}, "on_each_pair's_order": {"agree": 6, "disagree": 0}}, "PBE0-D3(BJ) against ωB97M-V": {"on_each_member's_sign": {"agree": 4, "disagree": 0}, "on_each_pair's_order": {"agree": 6, "disagree": 0}, "mean_difference": -0.11, "mean_absolute_difference_as_percent_of_the_mean_size": 1.0, "mean_absolute_difference_in_changes_between_members_as_percent_of_their_mean_size": 2.5}, "r²SCAN-D4 against ωB97M-V": {"on_each_member's_sign": {"agree": 4, "disagree": 0}, "on_each_pair's_order": {"agree": 6, "disagree": 0}, "mean_difference": -0.0825, "mean_absolute_difference_as_percent_of_the_mean_size": 0.7, "mean_absolute_difference_in_changes_between_members_as_percent_of_their_mean_size": 7.3}, "B2GP-PLYP-D3(BJ) against ωB97M-V": {"on_each_member's_sign": {"agree": 4, "disagree": 0}, "on_each_pair's_order": {"agree": 6, "disagree": 0}, "mean_difference": -0.0725, "mean_absolute_difference_as_percent_of_the_mean_size": 0.6, "mean_absolute_difference_in_changes_between_members_as_percent_of_their_mean_size": 1.5}, "CCSD(T) against ωB97M-V": {"on_each_member's_sign": {"agree": 4, "disagree": 0}, "on_each_pair's_order": {"agree": 6, "disagree": 0}, "mean_difference": 0.0425, "mean_absolute_difference_as_percent_of_the_mean_size": 0.4, "mean_absolute_difference_in_changes_between_members_as_percent_of_their_mean_size": 2.3}}}, {"quantity": "the threshold at 0 K of dissociative attachment, with the electron on what remains, in eV", "methods_and_checks": ["A threshold is the least energy that an electron has to bring for the parts at rest, with no barrier or resonance calculated, and a negative one means that the step gives out energy. Single points in PySCF, in a triple-zeta basis with diffuse functions (quadruple zeta for CCSD(T)), on ωB97X-D3(BJ) structures, with a shared spin–orbit shift and, unless the value is vertical, zero-point energy. A member may never have been made. Each ion has the lowest form that any start reached. Other isomers weren't searched for, and may lie lower. Thresholds of attachment aren't checked against measurements."], "members": [{"member": "e⁻ + SnH2(OH)2 → SnH(OH)2⁻ + H (X = H)", "ωB97M-V": 0.69, "PBE0-D3(BJ)": 0.67, "r²SCAN-D4": 0.66, "B2GP-PLYP-D3(BJ)": 0.63, "CCSD(T)": 0.7}, {"member": "e⁻ + SnMe2(OH)2 → SnMe(OH)2⁻ + CH3 (X = Me)", "ωB97M-V": 0.62, "PBE0-D3(BJ)": 0.63, "r²SCAN-D4": 0.42, "B2GP-PLYP-D3(BJ)": 0.55, "CCSD(T)": 0.61}, {"member": "e⁻ + SnF2(OH)2 → SnF(OH)2⁻ + F (X = F)", "ωB97M-V": 1.35, "PBE0-D3(BJ)": 1.34, "r²SCAN-D4": 1.44, "B2GP-PLYP-D3(BJ)": 1.31, "CCSD(T)": 1.45}, {"member": "e⁻ + SnCl2(OH)2 → SnCl(OH)2⁻ + Cl (X = Cl)", "ωB97M-V": 0.21, "PBE0-D3(BJ)": 0.27, "r²SCAN-D4": 0.28, "B2GP-PLYP-D3(BJ)": 0.13, "CCSD(T)": 0.21}], "agreement": {"margin": 0.05, "all methods": {"on_each_member's_sign": {"agree": 4, "disagree": 0}, "on_each_pair's_order": {"agree": 5, "disagree": 0, "too_close_to_tell": 1}}, "PBE0-D3(BJ) against ωB97M-V": {"on_each_member's_sign": {"agree": 4, "disagree": 0}, "on_each_pair's_order": {"agree": 5, "disagree": 0, "too_close_to_tell": 1}, "mean_difference": 0.01, "mean_absolute_difference_as_percent_of_the_mean_size": 3.5, "mean_absolute_difference_in_changes_between_members_as_percent_of_their_mean_size": 7.4}, "r²SCAN-D4 against ωB97M-V": {"on_each_member's_sign": {"agree": 4, "disagree": 0}, "on_each_pair's_order": {"agree": 6, "disagree": 0}, "mean_difference": -0.0175, "mean_absolute_difference_as_percent_of_the_mean_size": 13.6, "mean_absolute_difference_in_changes_between_members_as_percent_of_their_mean_size": 27.8}, "B2GP-PLYP-D3(BJ) against ωB97M-V": {"on_each_member's_sign": {"agree": 4, "disagree": 0}, "on_each_pair's_order": {"agree": 6, "disagree": 0}, "mean_difference": -0.0625, "mean_absolute_difference_as_percent_of_the_mean_size": 8.7, "mean_absolute_difference_in_changes_between_members_as_percent_of_their_mean_size": 3.7}, "CCSD(T) against ωB97M-V": {"on_each_member's_sign": {"agree": 4, "disagree": 0}, "on_each_pair's_order": {"agree": 6, "disagree": 0}, "mean_difference": 0.025, "mean_absolute_difference_as_percent_of_the_mean_size": 4.2, "mean_absolute_difference_in_changes_between_members_as_percent_of_their_mean_size": 9.7}}}]}